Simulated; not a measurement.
{"formula": "Ba5V5O14", "space_group": "C2", "property": "refractive index and optical absorption", "method": {"name": "r²SCAN+U by independent particles, moved to HSE06's gap, without excitons, local fields, phonons or spin–orbit coupling", "program": "dft", "known_error": "We have no test on magnets, and in our tests on 54 other crystals with direct gaps over 1.2 eV, it missed the refractive index measured below the gap by 3% on average."}, "notes": ["HSE06 can hold up moments and open a false gap in a compound that is really a metal, as many with one d electron or a mixed valence are.", "The onsets share the error of HSE06's gap. In our tests on seven magnetic oxides of Ti or V, HSE06's gap was 0.9 to 2.2 eV wider than the measured one.", "Coordinates of k are in the reciprocal axes of the conventional cell.", "The remaining notes are on the crystal's structure and ground state.", "In our tests on oxides, the gap in r²SCAN with a U missed measured ones by 0.5 eV on average, and was about as often too wide as too narrow.", "r²SCAN+U can choose the wrong magnetic order, or give one to a crystal that really has none."], "caution": "Some of these results are doubtful; see the notes after them.", "values": {"refractive_index_at_long_wavelengths": 2.28, "electronic_permittivity": 5.18, "refractive_index_at_589_nm": 3.18, "refractive_index_at_589_nm_by_polarisation": {"at 23° from c": 2.78, "along b": 2.85, "at 23° from a": 3.85}, "birefringence_at_long_wavelengths": 0.2, "birefringence_at_589_nm": 1.064, "abbe_number": null, "onset_of_direct_absorption_at_1_per_μm_eV": 1.98, "onset_above_band_gap_eV": 0.02, "onset_of_direct_absorption_at_10_per_μm_eV": 2.07, "direct_absorption_at_589_nm_per_μm": 19, "efficiency_of_an_ideal_solar_cell_0.5_μm_thick_by_direct_absorption_percent": 23.0}, "structure": {"cell": {"a": 10.009, "b": 5.782, "c": 12.004, "beta": 90.45}, "sites": [["Ba", "2a", 0, 0, 0], ["Ba", "4c", 0.1674, 0.5317, 0.7672], ["Ba", "4c", 0.1662, 0.5331, 0.4243], ["V", "2b", 0, 0.0288, 0.5], ["V", "4c", -0.0003, 0.0315, 0.7129], ["V", "4c", 0.1671, 0.5338, 0.1298], ["O", "4c", 0.0732, 0.2586, 0.6034], ["O", "4c", 0.0791, 0.8087, 0.599], ["O", "4c", 0.0841, 0.2816, 0.1795], ["O", "4c", 0.0826, 0.7762, 0.1972], ["O", "4c", 0.1514, 0.0359, 0.3942], ["O", "4c", 0.1659, 0.0356, 0.8075], ["O", "4c", 0.1712, 0.6029, 0.9914]], "relaxed_in": "r²SCAN+U (U = 1 eV on V)", "starting_structure": "a calculated one from the Materials Project"}, "ground_state": {"method": "r²SCAN+U", "program": "dft", "energy_above_hull_meV_per_atom": 1, "magnetic_order": "ferromagnetic", "kind_of_order_is_decided_in_this_method": false}, "notes_on_the_results": {"notes": ["Those differ slightly, which adds to the error of any difference between the runs, and can by itself fail a check.", "Every transition is moved up by 1.45 eV, which makes the least direct gap 1.98 eV, as in HSE06. That is also its band gap, to within 0.02 eV.", "The transition across r²SCAN+U's least direct gap, at the zone-boundary point k = (1, 0, 0), is weak: its Kane energy 2|p|²/m is 0.15 eV, as a mean over polarisations. No transition at that point up to 3.0 eV higher has a mean Kane energy of 1 eV. But absorption is strong just above that gap, so the transition across the least direct gap doesn't describe the edge.", "The polarisations' onsets lie close together: their spread, from where one reaches 1 per μm to where all do, is 0.07 eV.", "Up to 9 eV, the mean ε₂, smoothed by 0.1 eV, has peaks of 3.6 at 2.2 eV, 4.6 at 7.5 eV and 4.7 at 8.0 eV.", "Light of 589 nm lies above the direct gap, so the index there is the real part of a complex one, which we haven't tested and which can change fast with the wavelength. The mean index doesn't rise from 656 nm to 486, where it is 2.71 and 2.29, so it has no Abbe number.", "Sunlight (AM1.5G) offers 15.5 mA/cm² above the band gap of 1.96 eV, of which a film 500 nm thick on a mirror, with no reflection at its front, absorbs 15.1. With only the radiative loss of a perfect absorber with that gap, a film's efficiency would be 23.0%. That is as uncertain as the absorption near the edge.", "The shift exceeds the gap that it corrects, so the strength of the absorption near the edge is uncertain. Where that absorption is strong, the index is uncertain too, even at long wavelengths. In a magnet one shift for all transitions is crude, and those within an ion's own shell, which colour many such crystals, are missing.", "The remaining notes are on the crystal's structure and ground state.", "The lowest calculated mixture of competing phases rests on the fitted energy of V, with which that metal's compounds are usually off by 0.1 eV for each of its atoms, and seldom by over 0.3. Alloys and other metal-rich compounds of V are left out in r²SCAN+U, and one of them might lower the mixture.", "The magnetic order is undecided, since the lowest states are too close to rank with confidence.", "The gap depends on the order: in r²SCAN+U and on the same k-points, another state, with opposed spins and no net moment, has a gap that is 0.06 eV wider."]}, "run_times": {"this_property": ["HSE06 single point with band energies (24 atoms, 24 k-points, bands at 2 k-points, spin-polarised): 12 min on 16 vCPUs (AMD EPYC).", "PBEsol+U single point, 2 runs (24 atoms, 9 k-points, spin-polarised): 14 to 17 s each on 4 vCPUs (AMD EPYC).", "PBEsol+U search for the lowest filling of the orbitals (24 atoms, 9 k-points, spin-polarised, light settings): 1.7 min on 4 vCPUs (AMD EPYC).", "HSE06 single point with band energies (24 atoms, 24 k-points, bands at 2 k-points, spin-polarised): 1.7 min on 16 vCPUs (AMD EPYC).", "r²SCAN+U single point with independent-particle optics (24 atoms, 128 k-points, 32-point k-mesh for the optics, 227 bands, k·p interpolation between the k-points, spin-polarised): 1.7 min on 16 vCPUs (AMD EPYC).", "r²SCAN+U single point with independent-particle optics (24 atoms, 128 k-points, 1 k-point for the optics, 82 empty bands, spin-polarised): 2.1 min on 16 vCPUs (AMD EPYC).", "Together these used 4.8 vCPU-hours."]}}